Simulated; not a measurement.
{"formula": "Li2CoCl4", "space_group": "P2/m", "property": "orbital make-up of the electronic states", "method": {"name": "r²SCAN+U (U = 2.3 eV on Co), with Löwdin's projections of the states", "program": "our DFT code", "known_error": "In our tests on eleven compounds of Cr to Ni, VASP's U, which acts on other orbitals than our DFT code's, gave the d states 1 to 9 points more of the valence edge, in one made the lowest empty state another band's, and moved the d states' centre up by up to 0.4 eV and the anion's p down by up to 0.6 in the five where those were compared, while another choice of orbitals often changes a share by 10 to 60% of itself."}, "notes": ["Our DFT code projects the states on free atoms' orbitals, made orthogonal by Löwdin's method, and our own script averages over energy, so counts and shares are approximate.", "A shell's centre is the mean energy of the middle 80% of its filled states, over all its element's atoms, and its marks are the means around their 10% and 90% points. Its count includes its share of the bonds, so a formally empty shell has one too.", "Energies are from the valence-band top, and states are counted down to −12 eV, or −17 for Cl 3p. A shell may have gaps between its marks, so its centre is a mean and needn't be a level. Weight in a distant band can pull a mark far out, and the centre too.", "The U lowers the filled states of the shell that it acts on and raises the empty ones, so these figures depend on its size.", "The shares of the highest filled and the lowest empty state are means over any states that are degenerate with them. Those within 0.3 eV can differ, since a flatter band nearby can outweigh that state.", "The rest of the states lies in shells that aren't named, such as most elements' outer s, or in no orbital, as between the atoms. Most metals' empty p shells aren't projected on, so their neighbours' counts and shares take in part of that weight.", "The remaining notes are on the crystal's structure and ground state.", "In our tests on five chlorides and bromides, the gap in r²SCAN with a U was up to 1.5 eV too narrow.", "r²SCAN+U can choose the wrong magnetic order, or give one to a crystal that really has none.", "With a U, an order of the d orbitals can distort a crystal far more than it really does."], "caution": "The crystal's structure or ground state is in some doubt; see the notes after the results.", "values": {"filled_shells": {"Co 3d": {"electrons_per_atom": 7.2, "centre_eV": -2.79, "lower_mark_eV": -4.6, "upper_mark_eV": -0.4}, "Cl 3p": {"electrons_per_atom": 5.7, "centre_eV": -1.96, "lower_mark_eV": -3.7, "upper_mark_eV": -0.6}}, "shares_within_0.3_eV_of_the_valence_band_top_percent": {"Cl 3p": 79, "Co 3d": 20, "the rest": 1}, "shares_within_0.3_eV_of_the_conduction_band_bottom_percent": {"Co 3d": 95, "Cl 3p": 3, "the rest": 2}, "shares_of_the_highest_filled_state_percent": {"Cl 3p": 81, "Co 3d": 19}, "shares_of_the_lowest_empty_state_percent": {"Co 3d": 96, "Cl 3p": 2, "the rest": 2}}, "structure": {"cell": {"a": 6.261, "b": 3.597, "c": 6.296, "beta": 109.55}, "sites": [["Li", "1a", 0, 0, 0], ["Li", "1g", 0.5, 0, 0.5], ["Co", "1e", 0.5, 0.5, 0], ["Cl", "2m", 0.2692, 0, 0.7669], ["Cl", "2n", 0.2608, 0.5, 0.2391]], "relaxed_in": "r²SCAN+U (U = 2.3 eV on Co)", "starting_structure": "a calculated one from the Materials Project"}, "ground_state": {"method": "r²SCAN+U", "program": "our DFT code", "energy_above_hull_meV_per_atom": 0, "magnetic_order": "antiferromagnetic"}, "notes_on_the_results": {"notes": ["The remaining notes are on the crystal's structure and ground state.", "The crystal's structure is within 0.1 Å of space group Cmmm.", "The crystal's relaxation began in space group Cmmm with 7 atoms in the primitive cell, and didn't keep that symmetry.", "The electrons with a U may settle in several states, and this is the lowest that a search found in this cell."]}, "run_times": {"this_property": ["Our DFT code, r²SCAN+U single point with density of states (14 atoms, 84 k-points, 768-point k-mesh for the density of states, spin-polarised): 41 s on 16 vCPUs (AMD EPYC)."]}}